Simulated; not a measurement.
{"formula": "Bi2(SeO3)3", "space_group": "P2_1/c", "property": "point defect", "of": {"defect": "S on O's site", "site": ["O", "4e", 0.057, 0.0506, 0.4326]}, "method": {"name": "HSE06 supercell at one k-point, with the atoms held where r²SCAN left them after a search in PBEsol, and corrected for its size", "program": "VASP 6.6.1, with our DFT code for the band gap and the permittivities, and pydefect 0.10.1 for the correction", "known_error": "This sort of defect wasn't checked systematically, but donors' levels deeper than 0.1 eV were 0.3 eV from measured ones on average, and anion vacancies' 0.5 eV."}, "notes": ["No charge more positive than +4 was calculated, though it may reach one, so a level may be missing. An electron that might trap itself beside it wasn't sought. Only the nearest neighbours are listed, so longer bonds may be left out.", "In such a compound of Bi, HSE06's gap may be too wide as well as too narrow, and the levels' depths err with it.", "The remaining notes are on the crystal's structure and ground state.", "With spin–orbit coupling a gap in r²SCAN is usually too narrow, so it needn't be nearer the real one than the gap without."], "caution": "Some of these results are doubtful; see the notes after them.", "structure": {"cell": {"a": 13.543, "b": 4.735, "c": 15.402, "beta": 117.67}, "sites": [["Bi", "4e", 0.1534, 0.1377, 0.3439], ["Bi", "4e", 0.3313, 0.1332, 0.6887], ["Se", "4e", 0.0682, 0.7165, 0.1234], ["Se", "4e", 0.3293, 0.6224, 0.5185], ["Se", "4e", 0.4286, 0.5934, 0.8673], ["O", "4e", 0.0452, 0.6505, 0.7181], ["O", "4e", 0.057, 0.0506, 0.4326], ["O", "4e", 0.1567, 0.0551, 0.6827], ["O", "4e", 0.2131, 0.7039, 0.4109], ["O", "4e", 0.288, 0.6789, 0.6061], ["O", "4e", 0.2976, 0.0359, 0.293], ["O", "4e", 0.3179, 0.2377, 0.0102], ["O", "4e", 0.4127, 0.5573, 0.3395], ["O", "4e", 0.4892, 0.0337, 0.3003]], "relaxed_in": "r²SCAN", "starting_structure": "a measured one from the Crystallography Open Database"}, "values": {"host_band_gap_eV": 4.78, "stable_charges": null, "transition_levels": [{"charges": "+4/0", "above_valence_band_eV": 1.55, "below_conduction_band_eV": 3.23}, {"charges": "0/-2", "above_valence_band_eV": null, "below_conduction_band_eV": null}]}, "ground_state": {"method": "r²SCAN", "program": "our DFT code", "energy_above_hull_meV_per_atom": 0, "magnetic_order": "none"}, "notes_on_the_results": {"notes": ["Charges from +4 to −2 were calculated, in a supercell of 112 atoms whose images lie 9.5 Å apart. There, at one mean-value k-point, away from Γ, VASP relaxed 25 defect structures with PBEsol, and then, with r²SCAN, the best at each charge that the defect held. A relaxation stops, often at its first step in the second functional, once it is predicted to gain under 4 meV more in the first or 8 meV in the second, and that gain is counted. One that runs out of steps may have up to 50 meV left. The size correction (after Kumagai and Oba) uses a static permittivity of 15 to 26 by axis. Of three sites it is on the one that is lowest at a charge of 0, by 0.34 and 0.73 eV in PBEsol. Its other charges were started only there, and on another site its levels may differ. Of the nine sites that O has, only three were calculated.", "VASP then ran HSE06 on seven of the defect's structures and on the perfect cell, with the atoms held. Those are the states that were stable in r²SCAN or might become so, and the hybrid hasn't tested any other charge. The valence-band top is the perfect cell's highest level, moved by r²SCAN's step from its k-point to the true top, and the gap of 4.8 eV is HSE06's by our DFT code. These values leave out spin–orbit coupling, which narrows the ground state's gap by 0.72 eV.", "The study in r²SCAN has these doubts. At a charge of −2, but for the move of the conduction-band bottom to HSE06's, electrons are bound hardly more deeply than in the perfect crystal, if at all, and may lie on the host. So that charge isn't counted. Whether a charge more negative than 0 is stable isn't known, since that turns on an energy that this method can't give. The hybrid ran only on its structures, so a level beside a charge of −2 isn't settled here either.", "As the Fermi level rises through the gap, the defect's charge seems to go from +4 to 0, then −2. (+4/0) lies 1.55 eV above the valence-band top and 3.23 eV below the conduction-band bottom. It takes more than one electron at once (negative U), and there the charge +3 lies 0.38 eV higher, +2 lies 0.51 eV higher and +1 lies 0.76 eV higher. (0/−2) isn't settled, and came out 3.62 eV above the valence-band top and 1.16 eV below the conduction-band bottom. It takes more than one electron at once (negative U), and there the charge −1 lies 0.34 eV higher.", "Counting from the valence-band top, the study from r²SCAN's energies, in the same gap, has (+4/0) at 1.47 eV; (0/−2) at 3.50 eV. Not all of that study's levels are settled.", "At a charge of 0, it has 1 Se at 2.16 Å and 1 Bi at 2.71 Å, where O had 1 Se at 1.70 Å and 1 Bi at 2.32 Å, and lies 0.4 Å off the site. At a charge of −2, it has 1 Se at 2.19 Å and 1 Bi at 2.68 Å, where O had 1 Se at 1.70 Å and 1 Bi at 2.32 Å, and lies 0.6 Å off the site, and one O atom has moved 1.0 Å off its site. At a charge of +4, it has 2 O at 1.49 to 1.55 Å, where O had 1 Se at 1.70 Å and 1 Bi at 2.32 Å (of which 1 Bi is now 4.09 Å away and 1 Se is now 2.42 Å away), and lies 1.8 Å off the site, and one O atom has moved 2.6 Å towards the defect's site.", "At a charge of +3, HSE06 leaves a force of 1.0 eV/Å, net of any in the perfect cell, on an atom of a localised state that misses being stable by 0.38 eV, so that state might gain up to some tenths of an eV by relaxing.", "The remaining notes are on the crystal's structure and ground state.", "The ground state's band edges weren't searched for again with spin–orbit coupling, so its gap with that may be too wide.", "Without spin–orbit coupling, a wide gap in r²SCAN of an oxide of Bi is typically within about 10% of the measured edge of absorption."]}, "run_times": {"this_property": ["Our DFT code, HSE06 single point with band energies (56 atoms, 8 k-points, bands at 5 k-points): 7.0 min on 32 vCPUs (AMD EPYC).", "Our DFT code, r²SCAN single point with band energies (56 atoms, 30 k-points, bands at 4 k-points): 17 s on 16 vCPUs (AMD EPYC).", "Our DFT code, r²SCAN DFPT Γ-point phonons, permittivity and Born charges with their ground state (56 atoms, 15 k-points, further k-points of its own for the field's response): 7.0 min on 16 vCPUs (AMD EPYC).", "pydefect, finite-size charge corrections, 33 runs: 2 to 4 s each on 4 vCPUs, summing to 92 s.", "Its runs, timed or not, include those on the perfect crystal, and the semilocal search for the defect's structures."]}}